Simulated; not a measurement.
{"formula": "Ca2Zn3Bi4", "space_group": "Cmce", "property": "electric field gradients and quadrupole couplings", "method": {"name": "r²SCAN+rVV10", "program": "dft", "known_error": "In our tests on 74 crystals, 83 quadrupole couplings of various elements lay typically 10% from the measured ones, and within 25% four times in five, though small ones can be far off."}, "notes": ["The gradients are for atoms at rest. Vzz is the tensor's principal value of largest size. A coupling is the size of eQVzz/h, for the isotope's tabulated quadrupole moment Q (Stone, IAEA, INDC(NDS)-0833, 2021, and for Bi arXiv:2503.19488). A site's number counts its element's sites in the structure's order. The gradients are calculated with harder PAW data than usual, which can change the gradients at elements other than Bi by about a tenth.", "Spin–orbit coupling is left out, which can move the gradients at and beside Bi. In our tests it moved some heavy elements' by next to nothing, and Bi's in Bi₂Se₃ by over half."], "caution": "Some of these results are doubtful; see the notes after them.", "values": {"sites": {"Ca": {"Vzz_1e21_V_per_m2": 0.79, "asymmetry": 0.51, "isotope": "43Ca", "quadrupole_coupling_size_MHz": 0.775, "highest_NQR_line_MHz": 0.162}, "Zn1": {"Vzz_1e21_V_per_m2": -2.8, "asymmetry": 0.7, "isotope": "67Zn", "quadrupole_coupling_size_MHz": 8.27, "highest_NQR_line_MHz": 2.3}, "Zn2": {"Vzz_1e21_V_per_m2": 5.95, "asymmetry": 0.37, "isotope": "67Zn", "quadrupole_coupling_size_MHz": 17.5, "highest_NQR_line_MHz": 5.13}, "Bi1": {"Vzz_1e21_V_per_m2": 65.0, "asymmetry": 0.04, "Vzz_axis": "at 90° to its shortest bond (to Zn)", "isotope": "209Bi", "quadrupole_coupling_size_MHz": 663, "highest_NQR_line_MHz": 110}, "Bi2": {"Vzz_1e21_V_per_m2": -33.5, "asymmetry": 0.47, "Vzz_axis": "at 87° to its shortest bond (to Zn)", "isotope": "209Bi", "quadrupole_coupling_size_MHz": 342, "highest_NQR_line_MHz": 56.0}}}, "structure": {"cell": {"a": 6.725, "b": 15.948, "c": 8.695}, "sites": [["Ca", "8f", 0, 0.12, 0.4244], ["Zn", "4a", 0, 0, 0], ["Zn", "8e", 0.25, 0.2785, 0.25], ["Bi", "8e", 0.25, 0.4511, 0.25], ["Bi", "8f", 0, 0.1871, 0.0608]], "relaxed_in": "r²SCAN+rVV10", "starting_structure": "a guess, made by putting other elements into a known structure and scaling its cell"}, "ground_state": {"method": "r²SCAN+rVV10", "program": "dft", "energy_above_hull_meV_per_atom": 90, "magnetic_order": "none"}, "notes_on_the_results": {"notes": ["By Löwdin's projections, Bi1's p orbital along the axis of Vzz holds 1.07 electrons, and the two across it 1.42 each on average; Bi2's p orbital along the axis of Vzz holds 1.48 electrons, and the two across it 1.34 each on average. These counts move charge from anions to cations, so they compare only between sites with like neighbours, and to about 0.03 electron. In our tests such counts followed large changes of a gradient, but not always those of about 10%.", "At Ca, Zn1 and Zn2, a coarser mesh of k-points may change the gradient by up to a quarter, or by 0.04 × 10²¹ V/m² where it is small."]}, "run_times": {"this_property": ["r²SCAN+rVV10 single point with electric field gradients, 2 runs (18 atoms, 800 eV cutoff): 35 s (240 k-points) and 2.5 min (384 k-points) on 16 vCPUs.", "r²SCAN+rVV10 single point (18 atoms, 240 k-points): 24 s on 16 vCPUs (AMD EPYC).", "Together these used 57 vCPU-minutes."]}}